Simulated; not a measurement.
{"formula": "Sr2Pb2SmCu3O8", "space_group": "P4/mmm", "property": "effective masses", "method": {"name": "r²SCAN without spin–orbit coupling or phonons, as the bare bands' conductivity masses, averaged over each edge's carriers at 300 K", "program": "Our DFT code and BoltzTraP2 26.3.1", "known_error": "We have no test on magnets, whose masses depend strongly on the functional."}, "notes": ["A carrier's mass is the harmonic mean over directions.", "The distance to the next band is the least at one k-point, among the states within 0.1 eV of the edge.", "Spin–orbit coupling on its heavy atoms can change the masses markedly.", "Real 4f levels, which are left out, can lie within the gap, and then take the place of a band edge.", "The moments are held in their order, which a real crystal may have lost at 300 K. Another order, even of nearly the same energy, can halve or double a heavy mass.", "Values are capped at 50 mₑ. A heavier mass is only rough, and the interpolation's noise can make it far too light.", "The remaining notes are on the crystal's structure and ground state.", "Sm is calculated as trivalent, with its 4f electrons held in the core, so their moment and levels are left out. Its PAW file is pslibrary's, regenerated with an added f projector that was set by agreement with VASP.", "r²SCAN binds monovalent Cu in oxides too weakly against divalent Cu and the metal, by about 0.1 eV for each Cu atom in our test against measurement. So it makes Cu₂O unstable against CuO and Cu, though the real one is stable. Sm's empty 4f level may really lie below the conduction band, and narrow the gap.", "The ground state's values with spin–orbit coupling are our DFT code's without it, plus the changes that VASP finds in r²SCAN, since our DFT code can't add it with our PAW files that hold 4f electrons in the core.", "r²SCAN can choose the wrong magnetic order, or give one to a crystal that really has none."], "caution": "Some of these results are doubtful; see the notes after them.", "values": {"electron_mass_mₑ": 0.91, "electron_masses_by_direction_mₑ": {"in the ab plane": 0.68, "along c": 2.8}, "electron_density_of_states_mass_mₑ": 1.5, "effective_density_of_conduction_states_at_300_K_per_cm3": 4.4e+19, "distance_to_the_next_conduction_band_of_its_spin_eV": 0.0, "hole_mass_mₑ": 0.6, "hole_masses_by_direction_mₑ": {"in the ab plane": 0.4, "along c": "over 50"}, "hole_density_of_states_mass_mₑ": 2.7, "effective_density_of_valence_states_at_300_K_per_cm3": 1.1e+20, "distance_to_the_next_valence_band_of_its_spin_eV": 0.0}, "structure": {"cell": {"a": 3.823, "c": 15.836}, "sites": [["Sr", "2g", 0, 0, 0.2217], ["Pb", "2h", 0.5, 0.5, 0.3875], ["Sm", "1a", 0, 0, 0], ["Cu", "1b", 0, 0, 0.5], ["Cu", "2h", 0.5, 0.5, 0.1066], ["O", "2g", 0, 0, 0.3838], ["O", "2h", 0.5, 0.5, 0.2516], ["O", "4i", 0, 0.5, 0.0957]], "relaxed_in": "r²SCAN", "starting_structure": "a calculated one from the Materials Project"}, "ground_state": {"method": "r²SCAN", "program": "our DFT code", "energy_above_hull_meV_per_atom": 10, "magnetic_order_without_4f_moments": "antiferromagnetic"}, "notes_on_the_results": {"notes": ["Two bands of one spin meet at the conduction bottom.", "Holes: 0.40 mₑ in the ab plane and 1700 along c, with a harmonic mean of 0.60. Their density-of-states mass, with all bands and valleys, is 2.73 mₑ. At the edge's own wavevector, the next band of its spin lies 0.01 eV lower. Among the states within 0.1 eV of the edge, that vertical distance falls to zero.", "The gap of these bands, 0.47 eV, is well under HSE06's, 2.23, but HSE06 can overstate the gaps of such compounds, so either may be the nearer.", "The magnetic cell is twice as large as the crystal's primitive cell. That folds the bands, so the next band can be the same one, brought from another wavevector.", "The remaining notes are on the crystal's structure and ground state.", "The ground state's band edges weren't searched for again with spin–orbit coupling, so its gap with that may be too wide.", "Without a U, the gap in r²SCAN of a compound with moments on an open d shell can be several times too narrow."]}, "run_times": {"this_property": ["Our DFT code, r²SCAN single point with band energies, 8 runs (32 atoms, 100 k-points, spin-polarised): from 40 s (bands at 24 k-points) to 1.7 min (bands at 160 k-points) on 16 vCPUs (AMD EPYC), summing to 12 min.", "BoltzTraP2, band interpolation and Boltzmann transport (32 atoms, 12 bands, 534 irreducible k-points): 10 s on 4 vCPUs (Intel Xeon).", "Together these used 3.1 vCPU-hours."]}}